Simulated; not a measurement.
{"formula": "BiCu3S3", "space_group": "P2_12_12_1", "property": "the band gap as a Kohn–Sham gap plus an explicit derivative discontinuity", "method": {"name": "the GLLB-SC potential, starting from the crystal as relaxed in r²SCAN", "program": "GPAW 26.7.0", "run_in": "GLLB-SC", "in_general": "Kuisma and colleagues' potential (2010) models exact exchange, and jumps when an electron is added. It runs self-consistently on the ground state's structure, in any antiferromagnetic order, without spin–orbit coupling. Against measured gaps (Tran and Blaha's list, 2017), at measured cells, ours err by 0.35 eV without bias for 29 common s–p semiconductors. They average 0.8 eV too high for 19 wide-gap insulators, and 0.9 too low for four copper(I) compounds. GPAW gives the levels and the discontinuity, and our own scripts find the band edges. Any check in JDFTx uses pseudopotentials from an atomic solver of our own, since it can't read GPAW's files."}, "structure": {"cell": {"a": 6.659, "b": 7.73, "c": 10.46}, "sites": [["Bi", "4a", 0.1232, 0.1961, 0.263], ["Cu", "4a", 0.0256, 0.5599, 0.5417], ["Cu", "4a", 0.0645, 0.1734, 0.5962], ["Cu", "4a", 0.1282, 0.3637, 0.9145], ["S", "4a", 0.0932, 0.8088, 0.4271], ["S", "4a", 0.1019, 0.8271, 0.0585], ["S", "4a", 0.118, 0.5514, 0.7491]], "relaxed_in": "r²SCAN", "starting_structure": "a measured one from the Crystallography Open Database"}, "values": {"band_gap_in_GLLB-SC_in_eV": 2.16, "excess_of_the_least_direct_gap_over_the_band_gap_in_GLLB-SC_in_eV": 0.09}, "notes_on_the_results": {"notes": ["Band gap in GLLB-SC, by GPAW, on the structure that r²SCAN gave: 2.16 eV, indirect, from Γ to a point near k = (0.5, 0.15, 0.5). The least direct gap is 2.25 eV, at a point near k = (0, 0.17, 0). Here k is in the reciprocal axes of the conventional cell.", "The Kohn–Sham levels lie 1.54 eV apart, and the derivative discontinuity raises the empty ones by 0.62 eV.", "Band gap in r²SCAN itself, by our DFT code in the ground state: 1.00 eV, indirect, from Γ to a point near k = (0.5, 0.12, 0.5)."]}, "run_times": {"this_calculation": ["GPAW, GLLB-SC ground state and band-edge search (28 atoms, 36 k-points): 19 min on 16 vCPUs (Intel Xeon)."]}}